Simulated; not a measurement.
{"formula": "Ca5Si4", "space_group": "C2/m", "property": "surface energy and work function", "of": {"face": "(0 1 0)", "termination": "Ca5Si4, with Ca5Si4 at 2.29 Å beneath it as cut"}, "method": {"name": "r²SCAN on a slab", "program": "dft", "known_error": "In our r²SCAN tests, work functions were 0.2 eV too low on average and up to 0.7 (37 faces of 16 crystals), and five elements' mean surface energies within 21% of measurement; compounds' are untested."}, "notes": ["The surface stress is rough: in our test on one face of a metal, it went from 0.8 to 1.9 N/m with the mesh and the thickness.", "The cut breaks 24.5 Ca–Si (3.02 to 3.17 Å) and 10.2 Ca–Ca (3.51 to 3.92 Å) bonds per nm², for the two new faces together.", "The slab is bare and stoichiometric. A learned potential (PET-OMat) chose its cut and starting positions, from which r²SCAN relaxed it. A reconstruction may have been missed, and no other thickness was tried."], "structure": {"cell": {"a": 10.653, "b": 4.576, "c": 9.902, "beta": 111.62}, "sites": [["Ca", "2a", 0, 0, 0], ["Ca", "4i", 0.1025, 0, 0.3967], ["Ca", "4i", 0.2419, 0, 0.823], ["Si", "4i", 0.3953, 0, 0.3907], ["Si", "4i", 0.4517, 0, 0.1736]], "relaxed_in": "r²SCAN", "starting_structure": "a calculated one from the Alexandria database", "slab": {"atoms": 45, "thickness_A": 11.4, "surface_cell": {"a": 9.9, "b": 10.65, "gamma": 111.6}}}, "values": {"surface_energy_J_per_m2": 1.08, "work_function_eV": 3.42, "tensile_surface_stress_averaged_over_directions_N_per_m": 0.5, "outer_atoms_move_out_from_slab_middle_A": {"Ca": {"least": -0.08, "greatest": 0.2}, "Si": -0.16}}, "ground_state": {"method": "r²SCAN", "program": "dft", "energy_above_hull_meV_per_atom": 32, "magnetic_order": "none"}, "run_times": {"this_property": ["The learned potential PET-OMat, first guess at the structure, which DFT may not use (9 atoms): 8 s on 4 vCPUs (Intel Xeon).", "The learned potential PET-OMat, screening and relaxations of candidate slabs, 3 runs (at most 112 atoms): from 35 s (1 face) to 4.0 min (15 faces) on 16 vCPUs, summing to 5.5 min.", "r²SCAN relaxation in a fixed cell, 4 runs (cell with vacuum): from 30 s (45 atoms, 16 k-points, 5 steps) to 67 s (36 atoms, 32 k-points, 5 steps) on 16 vCPUs, summing to 3.6 min.", "r²SCAN single point, 8 runs: from 16 s (9 atoms, 1,008 k-points) to 62 s (27 atoms, 72 k-points, cell with vacuum) on 16 vCPUs, summing to 4.7 min.", "Together these used 3.7 vCPU-hours.", "These runs were for 4 cuts of its faces together."]}}